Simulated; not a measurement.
{"formula": "Ba2HgAsP", "space_group": "Cmc2_1", "property": "orbital make-up of the electronic states", "method": {"name": "r²SCAN+rVV10, with Löwdin's projections of the states", "program": "our DFT code", "known_error": "In our tests on 61 crystals, our DFT code and VASP agreed within 0.05 eV on a centre and 1 point on a share nine times in ten, but another choice of orbitals often changes a share by 10 to 60% of itself, and typically moves a centre by 0.1 eV, or by 0.3 for an early metal's d and 0.7 for a metal's p."}, "notes": ["Our DFT code projects the states on free atoms' orbitals, made orthogonal by Löwdin's method, and our own script averages over energy, so counts and shares are approximate.", "A shell's centre is the mean energy of the middle 80% of its filled states, over all its element's atoms, and its marks are the means around their 10% and 90% points. Its count includes its share of the bonds, so a formally empty shell has one too.", "Energies are from the valence-band top, and states are counted down to −17 eV. A shell may have gaps between its marks, so its centre is a mean and needn't be a level. Weight in a distant band can pull a mark far out, and the centre too.", "The shares of the highest filled and the lowest empty state are means over any states that are degenerate with them. Those within 0.3 eV can differ, since a flatter band nearby can outweigh that state.", "The empty d shell of Ba is projected on for the shares, and not for the counts.", "The d shell of Ba is wide enough to take in part of the neighbours' states, so its weight in the filled states can be too high.", "These states are calculated without spin–orbit coupling, which would split Ba 5p and Hg 5d."], "caution": "Some of these results are doubtful; see the notes after them.", "structure": {"cell": {"a": 4.525, "b": 17.127, "c": 8.048}, "sites": [["Ba", "4a", 0, 0.0377, 0], ["Ba", "4a", 0, 0.2082, 0.3492], ["Hg", "4a", 0, 0.4012, 0.1507], ["As", "4a", 0, 0.4357, 0.7989], ["P", "4a", 0, 0.1704, 0.7331]], "relaxed_in": "r²SCAN+rVV10", "starting_structure": "a calculated one from the Open Quantum Materials Database"}, "values": {"filled_shells": {"Ba 5p": {"electrons_per_atom": 6.0, "centre_eV": -13.2, "lower_mark_eV": -13.6, "upper_mark_eV": -12.3}, "Hg 5d": {"electrons_per_atom": 9.9, "centre_eV": -7.15, "lower_mark_eV": -7.8, "upper_mark_eV": -6.7}, "As 4s": {"electrons_per_atom": 1.8, "centre_eV": -9.61, "lower_mark_eV": -11.1, "upper_mark_eV": -7.6}, "As 4p": {"electrons_per_atom": 4.8, "centre_eV": -1.32, "lower_mark_eV": -3.8, "upper_mark_eV": -0.6}, "P 3p": {"electrons_per_atom": 4.7, "centre_eV": -1.77, "lower_mark_eV": -5.2, "upper_mark_eV": -0.8}}, "shares_within_0.3_eV_of_the_valence_band_top_percent": {"As 4p": 60, "P 3p": 19, "Ba 5d": 14, "Hg 5d": 3, "the rest": 4}, "shares_within_0.3_eV_of_the_conduction_band_bottom_percent": {"Ba 5d": 24, "P 3p": 16, "As 4p": 14, "As 4s": 4, "Hg 5d": 1, "the rest": 41}, "shares_of_the_highest_filled_state_percent": {"As 4p": 68, "P 3p": 16, "Ba 5d": 9, "Hg 5d": 3, "the rest": 3}, "shares_of_the_lowest_empty_state_percent": {"Ba 5d": 21, "P 3p": 11, "As 4p": 11, "As 4s": 6, "Hg 5d": 1, "the rest": 49}}, "ground_state": {"method": "r²SCAN+rVV10", "program": "our DFT code", "energy_above_hull_meV_per_atom": 4, "magnetic_order": "none"}, "notes_on_the_results": {"notes": ["The highest energy at which Ba 5p holds most of the states is −12.73 eV, and the next band begins 2.25 eV above that.", "The rest of the states lies in shells that aren't named, such as most elements' outer s, or in no orbital, as between the atoms. At the conduction-band bottom it is so large that the named shells are a poor description. Most metals' empty p shells aren't projected on, so their neighbours' counts and shares take in part of that weight.", "The remaining notes are on the crystal's structure and ground state.", "In r²SCAN+rVV10, a gap as narrow as this crystal's is often half the real one, or less."]}, "run_times": {"this_property": ["Our DFT code, r²SCAN+rVV10 single point with density of states, 2 runs (10 atoms, 196 k-points, 1,183-point k-mesh for the density of states): 1.7 to 2.0 min each on 16 vCPUs (Intel Xeon).", "Of these, the runs added for the analysis of the shells (methods run: r²SCAN+rVV10) used 32 vCPU-minutes.", "Of these, the runs added for the analysis of the band edges (methods run: r²SCAN+rVV10) used 27 vCPU-minutes.", "A calculation may also rest on runs that weren't added for it."]}}